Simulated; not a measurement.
{"series": "Binding of C₂H₃N₃, to give M(II) with 2 × 1,2,4-triazole, at a net charge of +2", "what_changes": "the element M", "about": "These values are gathered from the members' own records, and the series may have further members that aren't given here. A pair of members is compared in the methods that have both. The methods disagree on it if two put it in opposite orders, each by more than any stated margin, and it's otherwise too close to tell if one is within that margin. Signs are counted likewise. A percentage is null where the mean size is within the margin. Agreement between methods doesn't show that they're right.", "quantities": [{"quantity": "log₁₀ K of binding, with 12 outer waters", "methods_and_checks": ["Single points in def2-TZVPD and SMD water, with any CCSD(T) in a local approximation (DLPNO) and near its basis limit, on B3LYP-D4's structures and vibrations of the lowest forms that a learned potential proposed, at 25 °C. Any CCSD(T) has ωB97M-V's outer waters. All methods share their arrangements, which scatter by about 6 kJ/mol a solute, so small differences between members may be chance. Against 553 binding constants that were measured, or follow from measured constants, ωB97M-V's values with 12 outer waters were 2.5 powers of ten off on average (50% of their mean size), with a mean error of +1.8. The other methods' average misses were: PBE0-D3(BJ) 3.3, r²SCAN-D4 2.9, CCSD(T) 2.5 (on 131). Between like-charged cases that differ only in the ion or the ligand, the 2741 changes were off by 67% of their measured mean size, and 92% of the 1754 of a power of ten or more had the right sign. Within one oxidation state, the 2708 changes were off by 67% of their measured mean size, and 92% of the 1736 of a power of ten or more had the right sign. The check of ωB97M-V, whose marks were 2 powers of ten, 50% and 85%, was missed."], "members": [{"member": "Mn", "note": "[Mn(C₂H₃N₃)(H₂O)₅]²⁺ + C₂H₃N₃ ⇌ [Mn(C₂H₃N₃)₂(H₂O)₄]²⁺ + H₂O.", "ωB97M-V": 1.0, "PBE0-D3(BJ)": -0.2, "r²SCAN-D4": 0.2}, {"member": "Fe", "note": "[Fe(C₂H₃N₃)(H₂O)₅]²⁺ + C₂H₃N₃ ⇌ [Fe(C₂H₃N₃)₂(H₂O)₄]²⁺ + H₂O.", "ωB97M-V": -0.8, "PBE0-D3(BJ)": -0.5, "r²SCAN-D4": -0.2}, {"member": "Co", "note": "[Co(C₂H₃N₃)(H₂O)₅]²⁺ + C₂H₃N₃ ⇌ [Co(C₂H₃N₃)₂(H₂O)₄]²⁺ + H₂O.", "ωB97M-V": 3.3, "PBE0-D3(BJ)": 3.7, "r²SCAN-D4": 3.6}, {"member": "Ni", "note": "[Ni(C₂H₃N₃)(H₂O)₅]²⁺ + C₂H₃N₃ ⇌ [Ni(C₂H₃N₃)₂(H₂O)₄]²⁺ + H₂O.", "ωB97M-V": 3.8, "PBE0-D3(BJ)": 2.6, "r²SCAN-D4": 3.0}, {"member": "Cu", "note": "[Cu(C₂H₃N₃)(H₂O)₅]²⁺ + C₂H₃N₃ ⇌ [Cu(C₂H₃N₃)₂(H₂O)₃]²⁺ + 2 H₂O.", "ωB97M-V": 4.6, "PBE0-D3(BJ)": 5.5, "r²SCAN-D4": 4.9}, {"member": "Zn", "note": "[Zn(C₂H₃N₃)(H₂O)₅]²⁺ + C₂H₃N₃ ⇌ [Zn(C₂H₃N₃)₂(H₂O)₄]²⁺ + H₂O.", "ωB97M-V": -0.1, "PBE0-D3(BJ)": 0.8, "r²SCAN-D4": 0.8}, {"member": "Ru", "note": "[Ru(C₂H₃N₃)(H₂O)₅]²⁺ + C₂H₃N₃ ⇌ [Ru(C₂H₃N₃)₂(H₂O)₄]²⁺ + H₂O.", "ωB97M-V": 8.4, "PBE0-D3(BJ)": 9.4, "r²SCAN-D4": 10.7}, {"member": "Pd", "note": "[Pd(C₂H₃N₃)(H₂O)₃]²⁺ + C₂H₃N₃ ⇌ [Pd(C₂H₃N₃)₂(H₂O)₂]²⁺ + H₂O.", "ωB97M-V": 9.5, "PBE0-D3(BJ)": 9.2, "r²SCAN-D4": 9.4, "CCSD(T)": 10.5}, {"member": "Cd", "note": "[Cd(C₂H₃N₃)(H₂O)₅]²⁺ + C₂H₃N₃ ⇌ [Cd(C₂H₃N₃)₂(H₂O)₄]²⁺ + H₂O.", "ωB97M-V": 2.1, "PBE0-D3(BJ)": 2.5, "r²SCAN-D4": 1.5}, {"member": "Sn", "note": "[Sn(C₂H₃N₃)(H₂O)₃]²⁺ + C₂H₃N₃ ⇌ [Sn(C₂H₃N₃)₂(H₂O)₃]²⁺.", "ωB97M-V": -1.0, "PBE0-D3(BJ)": -0.9, "r²SCAN-D4": -1.1, "CCSD(T)": -1.4}, {"member": "Pt", "note": "[Pt(C₂H₃N₃)(H₂O)₃]²⁺ + C₂H₃N₃ ⇌ [Pt(C₂H₃N₃)₂(H₂O)₂]²⁺ + H₂O. Its record lists a doubt.", "ωB97M-V": 10.5, "PBE0-D3(BJ)": 10.2, "r²SCAN-D4": 10.4, "CCSD(T)": 11.8}, {"member": "Hg", "note": "[Hg(C₂H₃N₃)(H₂O)₅]²⁺ + C₂H₃N₃ ⇌ [Hg(C₂H₃N₃)₂(H₂O)₃]²⁺ + 2 H₂O. Its record lists a doubt.", "ωB97M-V": 6.2, "PBE0-D3(BJ)": 5.6, "r²SCAN-D4": 5.2, "CCSD(T)": 9.1}, {"member": "Pb", "note": "[Pb(C₂H₃N₃)(H₂O)₅]²⁺ + C₂H₃N₃ ⇌ [Pb(C₂H₃N₃)₂(H₂O)₃]²⁺ + 2 H₂O.", "ωB97M-V": -1.2, "PBE0-D3(BJ)": 0.8, "r²SCAN-D4": -0.3, "CCSD(T)": -0.5}], "agreement": {"margin": 0.5, "all methods": {"on_each_member's_sign": {"agree": 9, "disagree": 1, "too_close_to_tell": 3}, "on_each_pair's_order": {"agree": 66, "disagree": 3, "too_close_to_tell": 9}}, "PBE0-D3(BJ) against ωB97M-V": {"on_each_member's_sign": {"agree": 9, "disagree": 1, "too_close_to_tell": 3}, "on_each_pair's_order": {"agree": 67, "disagree": 2, "too_close_to_tell": 9}, "mean_difference": 0.185, "mean_absolute_difference_as_percent_of_the_mean_size": 18.3, "mean_absolute_difference_in_changes_between_members_as_percent_of_their_mean_size": 22.2}, "r²SCAN-D4 against ωB97M-V": {"on_each_member's_sign": {"agree": 9, "disagree": 0, "too_close_to_tell": 4}, "on_each_pair's_order": {"agree": 68, "disagree": 2, "too_close_to_tell": 8}, "mean_difference": 0.138, "mean_absolute_difference_as_percent_of_the_mean_size": 16.8, "mean_absolute_difference_in_changes_between_members_as_percent_of_their_mean_size": 21.3}, "CCSD(T) against ωB97M-V": {"on_each_member's_sign": {"agree": 4, "disagree": 0, "too_close_to_tell": 1}, "on_each_pair's_order": {"agree": 9, "disagree": 0, "too_close_to_tell": 1}, "mean_difference": 1.1, "mean_absolute_difference_as_percent_of_the_mean_size": 22.2, "mean_absolute_difference_in_changes_between_members_as_percent_of_their_mean_size": 21.2}}}, {"quantity": "log₁₀ K of binding, with no outer waters", "methods_and_checks": ["Single points in def2-TZVPD and SMD water, with any CCSD(T) in a local approximation (DLPNO) and near its basis limit, on B3LYP-D4's structures and vibrations of the lowest forms that a learned potential proposed, at 25 °C. Each species' form was chosen by ωB97M-V, allowing for outer waters, and so needn't be its lowest without them, or in another method. Against 553 binding constants that were measured, or follow from measured constants, ωB97M-V's values with no outer waters were 9.3 powers of ten off on average (185% of their mean size), with a mean error of +9.3. The other methods' average misses were: PBE0-D3(BJ) 10.0, r²SCAN-D4 10.1, LC-ωPBE-D3(BJ) 10.4, CCSD(T) 9.1 (on 188). Between like-charged cases that differ only in the ion or the ligand, the 2741 changes were off by 121% of their measured mean size, and 93% of the 1754 of a power of ten or more had the right sign. Within one oxidation state, the 2708 changes were off by 120% of their measured mean size, and 93% of the 1736 of a power of ten or more had the right sign. The check of ωB97M-V, whose marks were 2 powers of ten, 50% and 85%, was missed."], "members": [{"member": "Mn", "note": "[Mn(C₂H₃N₃)(H₂O)₅]²⁺ + C₂H₃N₃ ⇌ [Mn(C₂H₃N₃)₂(H₂O)₄]²⁺ + H₂O.", "ωB97M-V": -0.2, "PBE0-D3(BJ)": 0.1, "r²SCAN-D4": -0.5, "LC-ωPBE-D3(BJ)": 0.7}, {"member": "Fe", "note": "[Fe(C₂H₃N₃)(H₂O)₅]²⁺ + C₂H₃N₃ ⇌ [Fe(C₂H₃N₃)₂(H₂O)₄]²⁺ + H₂O.", "ωB97M-V": -2.5, "PBE0-D3(BJ)": -1.8, "r²SCAN-D4": -2.0, "LC-ωPBE-D3(BJ)": -1.7}, {"member": "Co", "note": "[Co(C₂H₃N₃)(H₂O)₅]²⁺ + C₂H₃N₃ ⇌ [Co(C₂H₃N₃)₂(H₂O)₄]²⁺ + H₂O.", "ωB97M-V": -0.6, "PBE0-D3(BJ)": -0.1, "r²SCAN-D4": -0.4, "LC-ωPBE-D3(BJ)": 0.4}, {"member": "Ni", "note": "[Ni(C₂H₃N₃)(H₂O)₅]²⁺ + C₂H₃N₃ ⇌ [Ni(C₂H₃N₃)₂(H₂O)₄]²⁺ + H₂O.", "ωB97M-V": 2.1, "PBE0-D3(BJ)": 2.2, "r²SCAN-D4": 2.0, "LC-ωPBE-D3(BJ)": 3.0}, {"member": "Cu", "note": "[Cu(C₂H₃N₃)(H₂O)₅]²⁺ + C₂H₃N₃ ⇌ [Cu(C₂H₃N₃)₂(H₂O)₃]²⁺ + 2 H₂O.", "ωB97M-V": 2.2, "PBE0-D3(BJ)": 3.3, "r²SCAN-D4": 2.5, "LC-ωPBE-D3(BJ)": 4.7}, {"member": "Zn", "note": "[Zn(C₂H₃N₃)(H₂O)₅]²⁺ + C₂H₃N₃ ⇌ [Zn(C₂H₃N₃)₂(H₂O)₄]²⁺ + H₂O.", "ωB97M-V": -1.3, "PBE0-D3(BJ)": -0.8, "r²SCAN-D4": -1.1, "LC-ωPBE-D3(BJ)": -0.5}, {"member": "Ru", "note": "[Ru(C₂H₃N₃)(H₂O)₅]²⁺ + C₂H₃N₃ ⇌ [Ru(C₂H₃N₃)₂(H₂O)₄]²⁺ + H₂O.", "ωB97M-V": 7.0, "PBE0-D3(BJ)": 7.9, "r²SCAN-D4": 9.1, "LC-ωPBE-D3(BJ)": 7.5}, {"member": "Pd", "note": "[Pd(C₂H₃N₃)(H₂O)₃]²⁺ + C₂H₃N₃ ⇌ [Pd(C₂H₃N₃)₂(H₂O)₂]²⁺ + H₂O.", "ωB97M-V": 8.3, "PBE0-D3(BJ)": 9.4, "r²SCAN-D4": 9.0, "LC-ωPBE-D3(BJ)": 9.9, "CCSD(T)": 9.3}, {"member": "Cd", "note": "[Cd(C₂H₃N₃)(H₂O)₅]²⁺ + C₂H₃N₃ ⇌ [Cd(C₂H₃N₃)₂(H₂O)₄]²⁺ + H₂O.", "ωB97M-V": 0.1, "PBE0-D3(BJ)": 0.6, "r²SCAN-D4": 0.0, "LC-ωPBE-D3(BJ)": 0.9}, {"member": "Sn", "note": "[Sn(C₂H₃N₃)(H₂O)₃]²⁺ + C₂H₃N₃ ⇌ [Sn(C₂H₃N₃)₂(H₂O)₃]²⁺.", "ωB97M-V": -1.1, "PBE0-D3(BJ)": -0.2, "r²SCAN-D4": -0.4, "LC-ωPBE-D3(BJ)": -0.7, "CCSD(T)": -1.4}, {"member": "Pt", "note": "[Pt(C₂H₃N₃)(H₂O)₃]²⁺ + C₂H₃N₃ ⇌ [Pt(C₂H₃N₃)₂(H₂O)₂]²⁺ + H₂O. Its record lists a doubt.", "ωB97M-V": 11.4, "PBE0-D3(BJ)": 12.8, "r²SCAN-D4": 12.2, "LC-ωPBE-D3(BJ)": 13.1, "CCSD(T)": 12.6}, {"member": "Hg", "note": "[Hg(C₂H₃N₃)(H₂O)₅]²⁺ + C₂H₃N₃ ⇌ [Hg(C₂H₃N₃)₂(H₂O)₃]²⁺ + 2 H₂O. Its record lists a doubt.", "ωB97M-V": 5.9, "PBE0-D3(BJ)": 7.7, "r²SCAN-D4": 5.7, "LC-ωPBE-D3(BJ)": 8.6, "CCSD(T)": 8.7}, {"member": "Pb", "note": "[Pb(C₂H₃N₃)(H₂O)₅]²⁺ + C₂H₃N₃ ⇌ [Pb(C₂H₃N₃)₂(H₂O)₃]²⁺ + 2 H₂O.", "ωB97M-V": -0.8, "PBE0-D3(BJ)": 0.4, "r²SCAN-D4": -0.6, "LC-ωPBE-D3(BJ)": 0.6, "CCSD(T)": -0.1}], "agreement": {"margin": 0.5, "all methods": {"on_each_member's_sign": {"agree": 7, "disagree": 1, "too_close_to_tell": 5}, "on_each_pair's_order": {"agree": 63, "disagree": 1, "too_close_to_tell": 14}}, "PBE0-D3(BJ) against ωB97M-V": {"on_each_member's_sign": {"agree": 8, "disagree": 0, "too_close_to_tell": 5}, "on_each_pair's_order": {"agree": 66, "disagree": 0, "too_close_to_tell": 12}, "mean_difference": 0.846, "mean_absolute_difference_as_percent_of_the_mean_size": 25.3, "mean_absolute_difference_in_changes_between_members_as_percent_of_their_mean_size": 11.3}, "r²SCAN-D4 against ωB97M-V": {"on_each_member's_sign": {"agree": 9, "disagree": 0, "too_close_to_tell": 4}, "on_each_pair's_order": {"agree": 65, "disagree": 0, "too_close_to_tell": 13}, "mean_difference": 0.385, "mean_absolute_difference_as_percent_of_the_mean_size": 14.7, "mean_absolute_difference_in_changes_between_members_as_percent_of_their_mean_size": 13.4}, "LC-ωPBE-D3(BJ) against ωB97M-V": {"on_each_member's_sign": {"agree": 8, "disagree": 1, "too_close_to_tell": 4}, "on_each_pair's_order": {"agree": 66, "disagree": 1, "too_close_to_tell": 11}, "mean_difference": 1.23, "mean_absolute_difference_as_percent_of_the_mean_size": 36.8, "mean_absolute_difference_in_changes_between_members_as_percent_of_their_mean_size": 16.2}, "CCSD(T) against ωB97M-V": {"on_each_member's_sign": {"agree": 4, "disagree": 0, "too_close_to_tell": 1}, "on_each_pair's_order": {"agree": 9, "disagree": 0, "too_close_to_tell": 1}, "mean_difference": 1.08, "mean_absolute_difference_as_percent_of_the_mean_size": 21.8, "mean_absolute_difference_in_changes_between_members_as_percent_of_their_mean_size": 19.6}}}, {"quantity": "the product's shortest bond from the centre to that ligand, in Å", "methods_and_checks": ["B3LYP-D4 in C-PCM water, with no outer waters. Each species' form was chosen by ωB97M-V, allowing for outer waters, and so needn't be its lowest without them, or in another method."], "members": [{"member": "Mn", "note": "In [Mn(C₂H₃N₃)₂(H₂O)₄]²⁺.", "B3LYP-D4": 2.212}, {"member": "Fe", "note": "In [Fe(C₂H₃N₃)₂(H₂O)₄]²⁺.", "B3LYP-D4": 2.147}, {"member": "Co", "note": "In [Co(C₂H₃N₃)₂(H₂O)₄]²⁺.", "B3LYP-D4": 2.093}, {"member": "Ni", "note": "In [Ni(C₂H₃N₃)₂(H₂O)₄]²⁺.", "B3LYP-D4": 2.055}, {"member": "Cu", "note": "In [Cu(C₂H₃N₃)₂(H₂O)₃]²⁺.", "B3LYP-D4": 1.975}, {"member": "Zn", "note": "In [Zn(C₂H₃N₃)₂(H₂O)₄]²⁺.", "B3LYP-D4": 2.107}, {"member": "Ru", "note": "In [Ru(C₂H₃N₃)₂(H₂O)₄]²⁺.", "B3LYP-D4": 2.018}, {"member": "Pd", "note": "In [Pd(C₂H₃N₃)₂(H₂O)₂]²⁺.", "B3LYP-D4": 1.989}, {"member": "Cd", "note": "In [Cd(C₂H₃N₃)₂(H₂O)₄]²⁺.", "B3LYP-D4": 2.281}, {"member": "Sn", "note": "In [Sn(C₂H₃N₃)₂(H₂O)₃]²⁺.", "B3LYP-D4": 2.331}, {"member": "Pt", "note": "In [Pt(C₂H₃N₃)₂(H₂O)₂]²⁺.", "B3LYP-D4": 1.988}, {"member": "Hg", "note": "In [Hg(C₂H₃N₃)₂(H₂O)₃]²⁺.", "B3LYP-D4": 2.091}, {"member": "Pb", "note": "In [Pb(C₂H₃N₃)₂(H₂O)₃]²⁺.", "B3LYP-D4": 2.494}]}]}